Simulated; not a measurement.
{"what": "The passage of one Sn atom through monolayer 1H-MoTe₂ with two Te vacancies, one in each face and as close as they can be.", "series": ["Metals through monolayer 1H-MoTe₂ with two Te vacancies, one in each face and as close as they can be (the metal changes)", "Sn through openings in monolayer 1H-MoTe₂ (the opening changes)", "Sn through sheets with two chalcogen vacancies, one in each face and as close as they can be (the sheet changes)"], "method": "Plane-wave PAW DFT in our DFT code, with a smooth cutoff about 450 eV, Gaussian smearing of 0.01 eV, a dipole correction and a search for lower electronic states at each minimum and top. Structures, and every value that names no other method, are from r²SCAN+rVV10 on Γ alone, at its own lattice constant. The values of HSE06+rVV10, rev-vdW-DF2, RPBE are single points at those structures, and not their own minima or saddles. HSE06's rVV10 has our DFT code's own fitted damping. RPBE has no dispersion. Each value under energies includes the change that r²SCAN+rVV10 gave on a Γ-centred 3×3 k-mesh. The periodic cell is neutral, with one guest, and the sheet free-standing, with no substrate, metal film or field. Energies are static, with no zero-point or thermal terms, and with collinear spin and no spin–orbit coupling.", "search": "The learned potential PET-MAD-S 1.6 proposed the structures: it dropped the atom on up to ten spots of each face (or of one, where they're alike) and put it at 16 random places in the sheet, all within 2.6 Å of the defect's middle, and relaxed 14 ways through, of which 1 had its minima relaxed in DFT. The minima and tops given here were then relaxed in r²SCAN+rVV10, with every atom free and the cell fixed, the tops by a climbing elastic band. The atom was also dropped into the widest channel in r²SCAN+rVV10 itself. The path is the lowest over all those hops, which may be joined through copies by symmetry. Hops that looked far lower than the highest weren't climbed. No path was tried on which the atom stays behind in place of one of the sheet's, so a lower route may exist.", "lab_check": "The barriers are unchecked, as we found no measured one for a metal's passage through a known opening. Against related measurements, mostly on supported sheets or bulk crystals, r²SCAN+rVV10 missed two of our marks. Taking a top under the free atom's energy plus 0.3 eV as passable, it gave 4 of 5 reported outcomes (3 of them inferred with DFT's help), but not the only one that was blocked, Au at bilayer silica. For K on graphene it gave a binding 46% (0.46 eV) stronger, and a height just over 7% lower, than those on graphite, against marks of 25% and 7%. It met our marks on 6 bond lengths in graphene's holes (1.2% off on average; 4 are EXAFS fits of N-doped carbon powders) and on adatoms' sites and magnetism (5 of 6 right, but not Co's site).", "known_errors": "The search can miss a lower path or minimum. A second one, with other random starts and twice the effort, moved 5 of 58 random cases' barriers by over 0.1 eV: one down by 0.4 eV (53%), and four up by 8 to 14%. Another learned potential led DFT to a barrier over 0.1 eV lower in 2 of 27 (by 4 to 5%), and to such a deeper minimum in 1 of 28 (by 7% of its binding). Cells about twice as large moved 10 barriers by 0.05 eV on average (1.5% of their mean, but 45% of the smallest), and their binding energies by up to 7%, though the cases that depend most on the k-mesh weren't among them. In 4 cases VASP, on the same structures, differed by up to 0.02 eV in the barrier (at most 8%) and up to 0.13 eV in the binding energy (29% of that one).", "definitions": "A minimum counts if the guest has pulled none of the sheet's atoms from its place and lies within 3.4 Å of the defect's axis, or else only where no other was found. A landing is the lowest such one that an atom dropped from that side relaxed into, which can lie within the sheet, or at which the proposed paths stopped at over 2.3 Å from the middle on that side, if the way from there has the same top. A barrier is the path's top over that landing, so it leaves out the energy to get away again afterwards. The binding energy is the free atom's and the empty sheet's, less that of the deepest minimum that counts, which needn't lie on the path. A height is over the sheet's middle plane, as that lies about the atom. The solid metal is β-Sn.", "empty_sheet": {"cell": "Mo21Te40", "unstrained_lattice_constant_A": 3.54, "faces_are_alike": true, "widest_straight_channel_radius_to_the_nuclei_A": 1.87, "cell_moment_muB": {"r²SCAN+rVV10": 0.0, "HSE06+rVV10": 0.0, "rev-vdW-DF2": 0.0, "RPBE": 0.0}, "highest_filled_and_lowest_empty_level_from_the_upper_vacuum_eV": {"r²SCAN+rVV10": [-5.1, -4.03], "HSE06+rVV10": [-5.35, -3.89]}, "about": "This is the lowest form that was found from starts near the plain cut. One whose atoms have hopped to other sites could be lower.", "largest_move_as_the_opening_relaxed_A": 0.45}, "free_atom_moment_muB": {"r²SCAN+rVV10": 2.0, "HSE06+rVV10": 2.0, "rev-vdW-DF2": 2.0, "RPBE": 2.0}, "outcome": "In r²SCAN+rVV10 the opening holds the atom 1.9 eV more tightly than the perfect sheet does, so getting away costs more than passing.", "energies": {"barrier_from_above_eV": {"r²SCAN+rVV10": 0.52, "HSE06+rVV10": 0.41, "rev-vdW-DF2": 0.62, "RPBE": 0.62}, "binding_energy_eV": {"r²SCAN+rVV10": 3.15, "HSE06+rVV10": 3.52, "rev-vdW-DF2": 3.05, "RPBE": 2.27}, "top_over_the_free_atom_eV": {"r²SCAN+rVV10": -2.63, "HSE06+rVV10": -3.12, "rev-vdW-DF2": -2.43, "RPBE": -1.66}, "deepest_minimum_over_the_solid_metal_eV": {"r²SCAN+rVV10": 0.24}, "top_over_the_solid_metal_eV": {"r²SCAN+rVV10": 0.76}, "deepest_minimum_over_an_adatom_on_the_perfect_sheet_eV": {"r²SCAN+rVV10": -1.95, "HSE06+rVV10": -2.29, "rev-vdW-DF2": -1.87, "RPBE": -1.57}, "top_over_an_adatom_on_the_perfect_sheet_eV": {"r²SCAN+rVV10": -1.43, "HSE06+rVV10": -1.89, "rev-vdW-DF2": -1.25, "RPBE": -0.96}}, "agreement": {"barrier_from_above": "The 4 functionals span 0.21 eV (40% of r²SCAN+rVV10's value), and agree on the sign.", "binding_energy": "The 4 functionals span 1.25 eV (40% of r²SCAN+rVV10's value), and agree on the sign.", "top_over_the_free_atom": "The 4 functionals span 1.46 eV (56% of r²SCAN+rVV10's value), and agree on the sign."}, "rates": {"about": "log₁₀ of the passages a second of an atom at the upper landing, by Arrhenius's law with an assumed, and not calculated, attempt frequency of 10¹³ per second. It leaves out getting away on the far side, and the atom's leaving by easier ways.", "at_100_C": {"r²SCAN+rVV10": 6.0, "HSE06+rVV10": 7.5, "rev-vdW-DF2": 4.6, "RPBE": 4.6, "spread_in_decades": 2.8}, "at_400_C": {"r²SCAN+rVV10": 9.1, "HSE06+rVV10": 9.9, "rev-vdW-DF2": 8.4, "RPBE": 8.4, "spread_in_decades": 1.6}}, "landing_from_above": {"height_A": 2.38, "nearest_neighbours_A": {"Mo": [2.91, 2.91, 2.91]}, "guest_hirshfeld_moment_muB": 0.27, "guest_bader_charge_e": 0.25, "largest_move_of_a_sheet_atom_A": 0.11, "cell_moment_muB": {"r²SCAN+rVV10": 2.0, "HSE06+rVV10": 2.0, "rev-vdW-DF2": 2.0, "RPBE": 2.0}, "highest_filled_and_lowest_empty_level_from_the_upper_vacuum_eV": {"r²SCAN+rVV10": [-4.77, -4.33], "HSE06+rVV10": [-5.03, -4.25]}}, "top_of_the_path": {"height_A": -1.88, "nearest_neighbours_A": {"Mo": [2.71, 2.71, 2.78]}, "guest_hirshfeld_moment_muB": 0.58, "guest_bader_charge_e": 0.07, "sheet_bonds_opened": ["Mo–Mo from 2.76 to 3.43 Å", "Mo–Mo from 2.76 to 3.58 Å", "Mo–Mo from 2.76 to 3.43 Å"], "largest_move_of_a_sheet_atom_A": 0.46, "cell_moment_muB": {"r²SCAN+rVV10": 2.0, "HSE06+rVV10": 2.0, "rev-vdW-DF2": 2.0, "RPBE": 2.0}, "highest_filled_and_lowest_empty_level_from_the_upper_vacuum_eV": {"r²SCAN+rVV10": [-5.02, -4.59], "HSE06+rVV10": [-5.3, -4.5]}, "energy_of_bending_the_sheet_alone_eV": 1.49}, "path": {"about": "From above to below, in r²SCAN+rVV10, without the finer mesh. Energies count from the landing from above, and the images' include the smearing's entropy.", "steps": [{"minimum_eV": 0.0, "height_A": 2.38, "nearest_neighbours_A": {"Mo": [2.91, 2.91, 2.91]}}, {"hop": "climbed", "top_eV": 0.52, "images_height_A": [2.38, 2.32, 1.78, 1.01, 0.21, -0.48, -1.33, -1.88, -2.38], "images_eV": [0.0, 0.02, 0.52, 0.2, 0.36, 0.34, 0.18, 0.54, 0.0], "images_cell_moment_muB": [2.0, 0.0, 0.0, 0.0, 2.0, 2.0, 0.0, 0.0, 2.0], "its_dips_relaxed": [{"minimum_eV": 0.16, "height_A": 1.2, "nearest_neighbours_A": {"Mo": [2.62, 2.62, 2.62]}}, {"minimum_eV": 0.16, "height_A": -1.2, "nearest_neighbours_A": {"Mo": [2.62, 2.62, 2.62]}}]}, {"minimum_eV": 0.0, "height_A": -2.38, "nearest_neighbours_A": {"Mo": [2.91, 2.91, 2.91]}}], "crosses_this_far_from_the_axis_A": 0.1}, "structures": {"about": "Cartesian positions in Å, from r²SCAN+rVV10, of the guest and of 24 of the sheet's atoms about its way.", "cell": [[15.928, 3.065, 0.0], [-10.619, 12.261, 0.0], [0.0, 0.0, 18.0]], "empty": ["Mo -1.38 0.81 0.00", "Mo -3.51 4.02 0.00", "Te -1.70 2.90 1.77", "Te -1.70 2.90 -1.77", "Mo 3.48 -2.01 0.00", "Mo 1.39 0.79 0.00", "Te 3.36 0.02 1.77", "Te 3.36 0.02 -1.77", "Mo 0.00 4.02 0.00", "Te 1.70 2.88 1.77", "Te 1.70 2.88 -1.77", "Mo 5.24 1.03 0.00", "Mo 3.51 4.01 0.00", "Mo -1.73 -5.05 0.00", "Mo -3.48 -2.01 0.00", "Te -1.66 -2.92 1.77", "Te -1.66 -2.92 -1.77", "Mo -5.23 1.04 0.00", "Te -3.35 0.03 1.77", "Te -3.35 0.03 -1.77", "Mo 1.72 -5.05 0.00", "Mo -0.01 -1.60 0.00", "Te 1.65 -2.91 1.77", "Te 1.65 -2.91 -1.77"], "landing_from_above": ["Sn 0.00 0.00 2.40", "Mo -1.46 0.85 0.04", "Mo -3.52 4.04 -0.01", "Te -1.73 2.96 1.78", "Te -1.70 2.93 -1.77", "Mo 3.50 -2.02 0.02", "Mo 1.47 0.84 0.04", "Te 3.42 0.02 1.79", "Te 3.39 0.00 -1.77", "Mo 0.00 4.04 0.02", "Te 1.73 2.95 1.78", "Te 1.70 2.92 -1.76", "Mo 5.26 1.03 -0.01", "Mo 3.53 4.03 -0.01", "Mo -1.74 -5.07 -0.01", "Mo -3.50 -2.02 0.02", "Te -1.69 -2.97 1.78", "Te -1.69 -2.94 -1.77", "Mo -5.25 1.04 -0.01", "Te -3.42 0.03 1.78", "Te -3.38 0.01 -1.76", "Mo 1.73 -5.07 -0.01", "Mo -0.01 -1.69 0.04", "Te 1.69 -2.97 1.78", "Te 1.68 -2.94 -1.76"], "top_of_the_path": ["Sn -0.08 -0.04 -1.92", "Mo -1.74 1.07 -0.09", "Mo -3.50 4.10 0.01", "Te -1.73 3.00 1.81", "Te -1.79 3.08 -1.87", "Mo 3.46 -2.02 -0.03", "Mo 1.69 0.97 -0.03", "Te 3.44 -0.01 1.80", "Te 3.49 0.01 -1.82", "Mo -0.02 4.00 -0.02", "Te 1.71 2.97 1.80", "Te 1.75 3.01 -1.81", "Mo 5.28 0.98 0.01", "Mo 3.49 4.07 0.02", "Mo -1.79 -5.08 0.00", "Mo -3.44 -1.99 -0.05", "Te -1.70 -2.98 1.77", "Te -1.72 -3.07 -1.86", "Mo -5.28 0.99 0.01", "Te -3.42 0.02 1.77", "Te -3.52 0.04 -1.85", "Mo 1.79 -5.08 0.01", "Mo 0.05 -2.04 -0.09", "Te 1.73 -3.00 1.80", "Te 1.77 -3.08 -1.86"]}, "run_times": ["relaxation with r²SCAN+rVV10 in our DFT code (3 atoms): 9 s on 8 vCPUs (AMD EPYC).", "starting structures, relaxed by the learned potential PET-MAD-S 1.6 (61 atoms): 36 s on 4 vCPUs (AMD EPYC).", "r²SCAN+rVV10 relaxations in our DFT code, with searches for lower electronic states, 19 runs (61 to 62 atoms): 117 to 564 s each on 16 vCPUs (AMD EPYC, Intel Xeon).", "a search for resting places and paths, by the learned potential PET-MAD-S 1.6 (62 atoms): 1,539 s on 8 vCPUs (Intel Xeon).", "r²SCAN+rVV10 climbing elastic band in our DFT code, with a search for lower electronic states at its top, 2 runs (62 atoms): 4,871 to 8,225 s each on 16 vCPUs (Intel Xeon).", "single points in our DFT code, with searches for lower electronic states, by r²SCAN+rVV10, rev-vdW-DF2, RPBE, 4 runs (1 to 62 atoms): 136 to 1,513 s each on 16 vCPUs (AMD EPYC, AMD EPYC 9755).", "HSE06+rVV10 single point in our DFT code, started from r²SCAN+rVV10's, with searches for lower electronic states, 2 runs (62 atoms): 56 to 80 s each on one H100.", "single points in our DFT code, with searches for lower electronic states, by r²SCAN+rVV10 (61 atoms): 543 s on 16 vCPUs (Intel Xeon).", "HSE06+rVV10 single point in our DFT code, started from r²SCAN+rVV10's, with searches for lower electronic states, 2 runs (1 to 61 atoms): 23 to 58 s each on one H200.", "r²SCAN+rVV10 relaxation of the solid metal in our DFT code (2 atoms): 20 s on 8 vCPUs (AMD EPYC)."]}